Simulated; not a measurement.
{"formula": "Rb2LiAlH6", "space_group": "P-3m1", "property": "Bader charges", "method": {"name": "r²SCAN, with Bader's analysis of the density", "program": "our DFT code", "known_error": "In our tests on over 100 crystals, our DFT code's and VASP's mean charges of an element differed by 0.01 e in the median, and by about 0.3 e at most, in perchlorates, where our DFT code's match a calculation with all the electrons."}, "notes": ["A Bader charge is not an oxidation state: in a salt it's usually smaller, and in an alloy it also counts how the atoms share the space.", "Our own script averages the atoms' charges, and gives any maximum of the density on a bond between two like atoms of a non-metal or metalloid to those atoms.", "The remaining notes are on the crystal's structure and ground state.", "The gap in r²SCAN is typically 20 to 30% too narrow, by our tests."], "structure": {"cell": {"a": 5.875, "c": 4.871}, "sites": [["Rb", "2d", "1/3", "2/3", 0.2517], ["Li", "1a", 0, 0, 0], ["Al", "1b", 0, 0, 0.5], ["H", "6i", 0.1377, 0.8623, 0.7194]], "relaxed_in": "r²SCAN", "starting_structure": "a calculated one, made by putting other elements into a structure from the Materials Project or the Crystallography Open Database and relaxing it with the learned potential PET-OMat"}, "values": {"mean_charges_e": {"Rb": 0.81, "Li": 0.87, "Al": 2.34, "H": -0.81}, "mean_basin_volumes_Å3": {"Rb": 27.9, "Li": 3.4, "Al": 4.5, "H": 13.6}}, "ground_state": {"method": "r²SCAN", "program": "our DFT code", "energy_above_hull_meV_per_atom": 0, "magnetic_order": "none"}, "run_times": {"this_property": ["Our DFT code, r²SCAN single point with Bader charges (10 atoms, 384 k-points): 10 s on 4 vCPUs (Intel Xeon)."]}}